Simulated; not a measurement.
{"series": "Ions by the loss of F from MO2F2, in the gas", "what_changes": "the central atom, M", "about": "These values are gathered from the members' own records, and the series may have further members that aren't given here. A pair of members is compared in the methods that have both. The methods disagree on it if two put it in opposite orders, each by more than any stated margin, and it's otherwise too close to tell if one is within that margin. Signs are counted likewise. A percentage is null where the mean size is within the margin. Agreement between methods doesn't show that they're right.", "quantities": [{"quantity": "the threshold at 0 K of dissociative attachment, with the electron on what is lost, in eV", "methods_and_checks": ["A threshold is the least energy that an electron has to bring for the parts at rest, with no barrier or resonance calculated, and a negative one means that the step gives out energy. Single points in PySCF, in a triple-zeta basis with diffuse functions (quadruple zeta for CCSD(T)), on ωB97X-D3(BJ) structures, with a shared spin–orbit shift and, unless the value is vertical, zero-point energy. A member may never have been made. Each ion has the lowest form that any start reached. Other isomers weren't searched for, and may lie lower. Thresholds of attachment aren't checked against measurements."], "members": [{"member": "e⁻ + CrO2F2 → CrO2F + F⁻", "note": "ωB97M-V is 0.68 eV from CCSD(T) for this value, so the main value is unsure. CCSD(T) is unsure, since its triples move it by 0.99 eV for this value. Its own record has more doubts.", "ωB97M-V": 0.73, "PBE0-D3(BJ)": 0.92, "r²SCAN-D4": 1.49, "B2GP-PLYP-D3(BJ)": 4.0, "CCSD(T)": 1.41}, {"member": "e⁻ + MoO2F2 → MoO2F + F⁻", "ωB97M-V": 2.22, "PBE0-D3(BJ)": 2.32, "r²SCAN-D4": 2.51, "B2GP-PLYP-D3(BJ)": 2.34, "CCSD(T)": 2.26}, {"member": "e⁻ + WO2F2 → WO2F + F⁻", "ωB97M-V": 2.69, "PBE0-D3(BJ)": 2.75, "r²SCAN-D4": 2.9, "B2GP-PLYP-D3(BJ)": 2.75, "CCSD(T)": 2.67}, {"member": "e⁻ + ReO2F2 → ReO2F + F⁻", "ωB97M-V": 0.85, "PBE0-D3(BJ)": 1.05, "r²SCAN-D4": 1.24, "B2GP-PLYP-D3(BJ)": 0.81, "CCSD(T)": 0.75}, {"member": "e⁻ + RuO2F2 → RuO2F + F⁻", "ωB97M-V": -0.28, "PBE0-D3(BJ)": -0.16, "r²SCAN-D4": 0.08, "B2GP-PLYP-D3(BJ)": -0.19, "CCSD(T)": -0.28}, {"member": "e⁻ + OsO2F2 → OsO2F + F⁻", "ωB97M-V": 0.03, "PBE0-D3(BJ)": 0.13, "r²SCAN-D4": 0.28, "B2GP-PLYP-D3(BJ)": 0.03, "CCSD(T)": 0.01}, {"member": "e⁻ + IrO2F2 → IrO2F + F⁻", "note": "In the reference determinant of B2GP-PLYP-D3(BJ), IrO2F2 is a mixture of spins (⟨S²⟩ is 0.92, against 0.75 for a pure doublet), which makes B2GP-PLYP-D3(BJ) less sure.", "ωB97M-V": -1.22, "PBE0-D3(BJ)": -1.02, "r²SCAN-D4": -0.75, "B2GP-PLYP-D3(BJ)": -1.71, "CCSD(T)": -1.47}, {"member": "e⁻ + SO2F2 → SO2F + F⁻", "ωB97M-V": 1.18, "PBE0-D3(BJ)": 1.15, "r²SCAN-D4": 1.08, "B2GP-PLYP-D3(BJ)": 1.03, "CCSD(T)": 1.2}, {"member": "e⁻ + SeO2F2 → SeO2F + F⁻", "ωB97M-V": 0.01, "PBE0-D3(BJ)": 0.01, "r²SCAN-D4": -0.04, "B2GP-PLYP-D3(BJ)": -0.04, "CCSD(T)": 0.17}, {"member": "e⁻ + TeO2F2 → TeO2F + F⁻", "note": "ωB97M-V is 0.36 eV from CCSD(T) for this value, so the main value is unsure.", "ωB97M-V": 0.0, "PBE0-D3(BJ)": 0.02, "r²SCAN-D4": 0.11, "B2GP-PLYP-D3(BJ)": 0.09, "CCSD(T)": 0.36}], "agreement": {"margin": 0.05, "all methods": {"on_each_member's_sign": {"agree": 6, "disagree": 1, "too_close_to_tell": 3}, "on_each_pair's_order": {"agree": 35, "disagree": 8, "too_close_to_tell": 2}}, "PBE0-D3(BJ) against ωB97M-V": {"on_each_member's_sign": {"agree": 7, "disagree": 0, "too_close_to_tell": 3}, "on_each_pair's_order": {"agree": 42, "disagree": 0, "too_close_to_tell": 3}, "mean_difference": 0.096, "mean_absolute_difference_as_percent_of_the_mean_size": 11.1, "mean_absolute_difference_in_changes_between_members_as_percent_of_their_mean_size": 7.3}, "r²SCAN-D4 against ωB97M-V": {"on_each_member's_sign": {"agree": 6, "disagree": 1, "too_close_to_tell": 3}, "on_each_pair's_order": {"agree": 37, "disagree": 4, "too_close_to_tell": 4}, "mean_difference": 0.269, "mean_absolute_difference_as_percent_of_the_mean_size": 32.5, "mean_absolute_difference_in_changes_between_members_as_percent_of_their_mean_size": 21.5}, "B2GP-PLYP-D3(BJ) against ωB97M-V": {"on_each_member's_sign": {"agree": 7, "disagree": 0, "too_close_to_tell": 3}, "on_each_pair's_order": {"agree": 38, "disagree": 4, "too_close_to_tell": 3}, "mean_difference": 0.29, "mean_absolute_difference_as_percent_of_the_mean_size": 47.3, "mean_absolute_difference_in_changes_between_members_as_percent_of_their_mean_size": 59.7}, "CCSD(T) against ωB97M-V": {"on_each_member's_sign": {"agree": 7, "disagree": 0, "too_close_to_tell": 3}, "on_each_pair's_order": {"agree": 40, "disagree": 2, "too_close_to_tell": 3}, "mean_difference": 0.087, "mean_absolute_difference_as_percent_of_the_mean_size": 17.9, "mean_absolute_difference_in_changes_between_members_as_percent_of_their_mean_size": 20.5}}}, {"quantity": "the threshold at 0 K of dissociative ionisation, in eV", "methods_and_checks": ["A threshold is the least energy that an electron has to bring for the parts at rest, with no barrier or resonance calculated, and a negative one means that the step gives out energy. Single points in PySCF, in a triple-zeta basis with diffuse functions (quadruple zeta for CCSD(T)), on ωB97X-D3(BJ) structures, with a shared spin–orbit shift and, unless the value is vertical, zero-point energy. A member may never have been made. Each ion has the lowest form that any start reached. Other isomers weren't searched for, and may lie lower. The check that follows covers only the members that are marked as within it. On 16 measured thresholds of dissociative ionisation (of halomethanes, three hydrides and three carbonyls), ωB97M-V is off by a mean of 0.25 eV (2.1%), which passes the limit of 3% that was set beforehand, as do its trends."], "members": [{"member": "e⁻ + CrO2F2 → CrO2F⁺ + F + 2 e⁻", "ωB97M-V": 15.26, "PBE0-D3(BJ)": 15.28, "r²SCAN-D4": 15.51, "B2GP-PLYP-D3(BJ)": 14.99, "CCSD(T)": 15.27}, {"member": "e⁻ + MoO2F2 → MoO2F⁺ + F + 2 e⁻", "ωB97M-V": 15.19, "PBE0-D3(BJ)": 15.14, "r²SCAN-D4": 15.26, "B2GP-PLYP-D3(BJ)": 14.99, "CCSD(T)": 15.11}, {"member": "e⁻ + WO2F2 → WO2F⁺ + F + 2 e⁻", "ωB97M-V": 15.89, "PBE0-D3(BJ)": 15.77, "r²SCAN-D4": 15.91, "B2GP-PLYP-D3(BJ)": 15.68, "CCSD(T)": 15.73}, {"member": "e⁻ + ReO2F2 → ReO2F⁺ + F + 2 e⁻", "ωB97M-V": 14.47, "PBE0-D3(BJ)": 14.36, "r²SCAN-D4": 14.46, "B2GP-PLYP-D3(BJ)": 14.35, "CCSD(T)": 14.27}, {"member": "e⁻ + RuO2F2 → RuO2F⁺ + F + 2 e⁻", "note": "The double hybrid lies 1.14 eV outside the other functionals' range for this value. Either side may be wrong, as where one determinant describes a species badly. The singlet of RuO2F⁺ lies too close to its triplet to be sure of its spin. Its own record has more doubts.", "ωB97M-V": 14.03, "PBE0-D3(BJ)": 13.86, "r²SCAN-D4": 13.95, "B2GP-PLYP-D3(BJ)": 15.17, "CCSD(T)": 14.1}, {"member": "e⁻ + OsO2F2 → OsO2F⁺ + F + 2 e⁻", "ωB97M-V": 13.67, "PBE0-D3(BJ)": 13.63, "r²SCAN-D4": 13.72, "B2GP-PLYP-D3(BJ)": 13.41, "CCSD(T)": 13.46}, {"member": "e⁻ + IrO2F2 → IrO2F⁺ + F + 2 e⁻", "note": "In the reference determinant of B2GP-PLYP-D3(BJ), IrO2F2 is a mixture of spins (⟨S²⟩ is 0.92, against 0.75 for a pure doublet), which makes B2GP-PLYP-D3(BJ) less sure. In the reference determinant of CCSD(T), IrO2F⁺ is a mixture of spins (⟨S²⟩ is 0.96, against 0.75 for a pure doublet), which makes CCSD(T) and B2GP-PLYP-D3(BJ) less sure.", "ωB97M-V": 13.02, "PBE0-D3(BJ)": 12.99, "r²SCAN-D4": 13.07, "B2GP-PLYP-D3(BJ)": 13.02, "CCSD(T)": 12.88}, {"member": "e⁻ + SO2F2 → SO2F⁺ + F + 2 e⁻", "ωB97M-V": 15.15, "PBE0-D3(BJ)": 15.11, "r²SCAN-D4": 15.07, "B2GP-PLYP-D3(BJ)": 15.01, "CCSD(T)": 15.1}, {"member": "e⁻ + SeO2F2 → SeO2F⁺ (rearranged) + F + 2 e⁻", "note": "SeO2F⁺ has 1 new O–O contact at a bonding distance (1.51 Å). So this value isn't comparable with an intact ion's.", "ωB97M-V": 14.01, "PBE0-D3(BJ)": 14.07, "r²SCAN-D4": 14.18, "B2GP-PLYP-D3(BJ)": 14.16, "CCSD(T)": 14.27}, {"member": "e⁻ + TeO2F2 → TeO2F⁺ (rearranged) + F + 2 e⁻", "note": "TeO2F⁺ has 1 new O–O contact at a bonding distance (1.50 Å). So this value isn't comparable with an intact ion's. ωB97M-V is 0.35 eV from CCSD(T) for this value, so the main value is unsure.", "ωB97M-V": 13.24, "PBE0-D3(BJ)": 13.22, "r²SCAN-D4": 13.39, "B2GP-PLYP-D3(BJ)": 13.4, "CCSD(T)": 13.59}], "agreement": {"margin": 0.05, "all methods": {"on_each_member's_sign": {"agree": 10, "disagree": 0}, "on_each_pair's_order": {"agree": 35, "disagree": 6, "too_close_to_tell": 4}}, "PBE0-D3(BJ) against ωB97M-V": {"on_each_member's_sign": {"agree": 10, "disagree": 0}, "on_each_pair's_order": {"agree": 43, "disagree": 0, "too_close_to_tell": 2}, "mean_difference": -0.05, "mean_absolute_difference_as_percent_of_the_mean_size": 0.5, "mean_absolute_difference_in_changes_between_members_as_percent_of_their_mean_size": 6.9}, "r²SCAN-D4 against ωB97M-V": {"on_each_member's_sign": {"agree": 10, "disagree": 0}, "on_each_pair's_order": {"agree": 43, "disagree": 0, "too_close_to_tell": 2}, "mean_difference": 0.059, "mean_absolute_difference_as_percent_of_the_mean_size": 0.6, "mean_absolute_difference_in_changes_between_members_as_percent_of_their_mean_size": 11.0}, "B2GP-PLYP-D3(BJ) against ωB97M-V": {"on_each_member's_sign": {"agree": 10, "disagree": 0}, "on_each_pair's_order": {"agree": 36, "disagree": 4, "too_close_to_tell": 5}, "mean_difference": 0.025, "mean_absolute_difference_as_percent_of_the_mean_size": 1.8, "mean_absolute_difference_in_changes_between_members_as_percent_of_their_mean_size": 35.1}, "CCSD(T) against ωB97M-V": {"on_each_member's_sign": {"agree": 10, "disagree": 0}, "on_each_pair's_order": {"agree": 41, "disagree": 1, "too_close_to_tell": 3}, "mean_difference": -0.015, "mean_absolute_difference_as_percent_of_the_mean_size": 1.1, "mean_absolute_difference_in_changes_between_members_as_percent_of_their_mean_size": 19.2}}}, {"quantity": "the threshold at 0 K of dissociative attachment, with the electron on what remains, in eV", "methods_and_checks": ["A threshold is the least energy that an electron has to bring for the parts at rest, with no barrier or resonance calculated, and a negative one means that the step gives out energy. Single points in PySCF, in a triple-zeta basis with diffuse functions (quadruple zeta for CCSD(T)), on ωB97X-D3(BJ) structures, with a shared spin–orbit shift and, unless the value is vertical, zero-point energy. A member may never have been made. Each ion has the lowest form that any start reached. Other isomers weren't searched for, and may lie lower. Thresholds of attachment aren't checked against measurements."], "members": [{"member": "e⁻ + CrO2F2 → CrO2F⁻ + F", "note": "ωB97M-V is 0.85 eV from CCSD(T) for this value, so the main value is unsure. CCSD(T) is unsure, since its triples move it by 1.44 eV for this value. Its own record has more doubts.", "ωB97M-V": 0.77, "PBE0-D3(BJ)": 0.92, "r²SCAN-D4": 1.95, "B2GP-PLYP-D3(BJ)": 2.7, "CCSD(T)": 1.62}, {"member": "e⁻ + MoO2F2 → MoO2F⁻ + F", "ωB97M-V": 3.22, "PBE0-D3(BJ)": 3.39, "r²SCAN-D4": 3.73, "B2GP-PLYP-D3(BJ)": 3.54, "CCSD(T)": 3.3}, {"member": "e⁻ + WO2F2 → WO2F⁻ + F", "ωB97M-V": 3.42, "PBE0-D3(BJ)": 3.55, "r²SCAN-D4": 3.87, "B2GP-PLYP-D3(BJ)": 3.61, "CCSD(T)": 3.43}, {"member": "e⁻ + ReO2F2 → ReO2F⁻ + F", "ωB97M-V": 1.93, "PBE0-D3(BJ)": 2.08, "r²SCAN-D4": 2.41, "B2GP-PLYP-D3(BJ)": 2.12, "CCSD(T)": 1.97}, {"member": "e⁻ + RuO2F2 → RuO2F⁻ + F", "ωB97M-V": -0.15, "PBE0-D3(BJ)": 0.06, "r²SCAN-D4": 0.61, "B2GP-PLYP-D3(BJ)": 0.26, "CCSD(T)": 0.0}, {"member": "e⁻ + OsO2F2 → OsO2F⁻ + F", "ωB97M-V": 0.72, "PBE0-D3(BJ)": 0.86, "r²SCAN-D4": 1.28, "B2GP-PLYP-D3(BJ)": 0.94, "CCSD(T)": 0.76}, {"member": "e⁻ + IrO2F2 → IrO2F⁻ + F", "note": "In the reference determinant of B2GP-PLYP-D3(BJ), IrO2F2 is a mixture of spins (⟨S²⟩ is 0.92, against 0.75 for a pure doublet), which makes B2GP-PLYP-D3(BJ) less sure.", "ωB97M-V": -0.65, "PBE0-D3(BJ)": -0.47, "r²SCAN-D4": 0.01, "B2GP-PLYP-D3(BJ)": -0.7, "CCSD(T)": -0.6}, {"member": "e⁻ + SO2F2 → SO2F⁻ + F", "ωB97M-V": 0.62, "PBE0-D3(BJ)": 0.7, "r²SCAN-D4": 0.78, "B2GP-PLYP-D3(BJ)": 0.55, "CCSD(T)": 0.66}, {"member": "e⁻ + SeO2F2 → SeO2F⁻ + F", "ωB97M-V": -1.06, "PBE0-D3(BJ)": -0.99, "r²SCAN-D4": -0.87, "B2GP-PLYP-D3(BJ)": -1.1, "CCSD(T)": -0.91}, {"member": "e⁻ + TeO2F2 → TeO2F⁻ + F", "ωB97M-V": -0.99, "PBE0-D3(BJ)": -0.96, "r²SCAN-D4": -0.79, "B2GP-PLYP-D3(BJ)": -1.0, "CCSD(T)": -0.76}], "agreement": {"margin": 0.05, "all methods": {"on_each_member's_sign": {"agree": 8, "disagree": 1, "too_close_to_tell": 1}, "on_each_pair's_order": {"agree": 42, "disagree": 1, "too_close_to_tell": 2}}, "PBE0-D3(BJ) against ωB97M-V": {"on_each_member's_sign": {"agree": 9, "disagree": 1}, "on_each_pair's_order": {"agree": 43, "disagree": 0, "too_close_to_tell": 2}, "mean_difference": 0.131, "mean_absolute_difference_as_percent_of_the_mean_size": 9.7, "mean_absolute_difference_in_changes_between_members_as_percent_of_their_mean_size": 3.4}, "r²SCAN-D4 against ωB97M-V": {"on_each_member's_sign": {"agree": 8, "disagree": 1, "too_close_to_tell": 1}, "on_each_pair's_order": {"agree": 44, "disagree": 0, "too_close_to_tell": 1}, "mean_difference": 0.515, "mean_absolute_difference_as_percent_of_the_mean_size": 38.1, "mean_absolute_difference_in_changes_between_members_as_percent_of_their_mean_size": 18.5}, "B2GP-PLYP-D3(BJ) against ωB97M-V": {"on_each_member's_sign": {"agree": 9, "disagree": 1}, "on_each_pair's_order": {"agree": 43, "disagree": 1, "too_close_to_tell": 1}, "mean_difference": 0.309, "mean_absolute_difference_as_percent_of_the_mean_size": 25.4, "mean_absolute_difference_in_changes_between_members_as_percent_of_their_mean_size": 27.7}, "CCSD(T) against ωB97M-V": {"on_each_member's_sign": {"agree": 9, "disagree": 0, "too_close_to_tell": 1}, "on_each_pair's_order": {"agree": 44, "disagree": 0, "too_close_to_tell": 1}, "mean_difference": 0.164, "mean_absolute_difference_as_percent_of_the_mean_size": 12.1, "mean_absolute_difference_in_changes_between_members_as_percent_of_their_mean_size": 11.5}}}]}